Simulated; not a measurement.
{"formula": "Na2Mg3SnAs4", "space_group": "Cm", "property": "relaxed structure and formation energy", "method": {"name": "r²SCAN+rVV10", "program": "dft"}, "notes": ["A learned potential took the relaxation's first steps, and DFT finished it. No distortion of lower symmetry was looked for, except any that an order of spins or orbitals brings, so the crystal may be unstable against one.", "The values with spin–orbit coupling rest on a further run, with no atom moved. All the others leave it out.", "The hull is built from a list of measured and predicted phases of these elements, in the same method. Most of those were relaxed by a learned potential and then loosely by DFT, which in a few left the potential's cell as it was.", "A label such as Na1 counts that element's sites, in the structure's order.", "Our list of phases has no other structure of this formula, so none was compared.", "Its two gaps alone don't show whether spin–orbit coupling has inverted the bands."], "caution": "Some of these results are doubtful; see the notes after them.", "values": {"formation_energy_eV_per_atom": -0.633, "energy_above_hull_meV_per_atom": 0, "cohesive_energy_eV_per_atom": 2.97, "band_gap_eV": 0.08, "gap_is_direct": false, "least_direct_gap_eV": 0.1, "density_g_per_cm3": 3.73, "volume_Å3_per_atom": 23.95, "magnetic_order": "none", "formation_energy_with_spin_orbit_eV_per_atom": -0.632, "band_gap_with_spin_orbit_eV": 0.06, "least_direct_gap_with_spin_orbit_eV": 0.06, "dimensions_of_bonding": 3, "is_polar": true, "nearest_neighbours_Å": {"Mg–As": 2.54, "Sn–As": 2.6, "Na–As": 2.97}, "neighbours": {"Na1 and Na2": "6 As at 2.97 to 3.23 Å [NaAs₆ octahedron, angles 83 to 93°]", "Mg1": "4 As (1 at 2.54, 2 at 2.62 and 1 at 2.90 Å), 1 Mg at 3.18 Å and 2 Sn at 3.33 Å [MgAs₄ tetrahedron, uneven bonds, angles 102 to 116°]", "Mg2": "4 As (2 at 2.64, 1 at 2.66 and 1 at 2.74 Å) [MgAs₄ tetrahedron, angles 106 to 113°]", "Mg3": "4 As (2 at 2.56, 1 at 2.65 and 1 at 2.93 Å), 2 Mg at 3.11 Å and 1 Sn at 3.24 Å [MgAs₄ tetrahedron, uneven bonds, angles 102 to 116°]", "Sn": "4 As (1 at 2.60, 1 at 2.64 and 2 at 2.71 Å) and 3 Mg (1 at 3.24 and 2 at 3.33 Å) [SnAs₄ tetrahedron, angles 106 to 113°]", "As1": "4 Mg (1 at 2.54, 2 at 2.56 and 1 at 2.66 Å) and 3 Na (1 at 2.97 and 2 at 3.06 Å)", "As2": "2 Sn at 2.71 Å, 2 Mg at 2.74 and 2.90 Å and 3 Na (1 at 3.21 and 2 at 3.22 Å)", "As3": "3 Mg (2 at 2.62 and 1 at 2.65 Å), 1 Sn at 2.64 Å and 3 Na (2 at 3.08 and 1 at 3.19 Å)", "As4": "1 Sn at 2.60 Å, 3 Mg (2 at 2.64 and 1 at 2.93 Å) and 3 Na (2 at 3.17 and 1 at 3.23 Å)"}, "shortest_distances_of_other_pairs_Å": {"Na–Mg": 3.45, "Na–Sn": 3.71}, "lowest_mixture_of_other_formulas": [{"formula": "NaMgAs", "space_group": "Pnma", "share_of_atoms": 0.45, "formation_energy_eV_per_atom": -0.785, "structure_is_from": "our own calculations"}, {"formula": "NaSn2As2", "space_group": "R-3m", "share_of_atoms": 0.25, "formation_energy_eV_per_atom": -0.325, "structure_is_from": "the Materials Project"}, {"formula": "Mg3As2", "space_group": "Ia-3", "share_of_atoms": 0.225, "formation_energy_eV_per_atom": -0.78, "structure_is_from": "the Materials Project"}, {"formula": "MgAs4", "space_group": "P4_12_12", "share_of_atoms": 0.075, "formation_energy_eV_per_atom": -0.303, "structure_is_from": "the Materials Project"}], "energy_above_that_mixture_meV_per_atom": 0}, "structure": {"cell": {"a": 16.443, "b": 4.339, "c": 7.544, "beta": 117.13}, "sites": [["Na", "2a", 0, 0, 0], ["Na", "2a", 0.4915, 0, 0.4863], ["Mg", "2a", 0.1606, 0, 0.8122], ["Mg", "2a", 0.2936, 0, 0.6114], ["Mg", "2a", 0.6608, 0, 0.3359], ["Sn", "2a", 0.8018, 0, 0.1446], ["As", "2a", 0.1118, 0, 0.44], ["As", "2a", 0.3585, 0, 0.0164], ["As", "2a", 0.6218, 0, 0.9543], ["As", "2a", 0.8609, 0, 0.5289]], "relaxed_in": "r²SCAN+rVV10", "before_relaxation": {"source": "a calculated one, made by putting other elements into a structure from the Materials Project or the Crystallography Open Database and relaxing it with the learned potential PET-OMat", "space_group": "Cm", "cell": {"a": 16.63, "b": 4.433, "c": 7.629, "beta": 116.81}, "sites": [["Na", "2a", 0, 0, 0], ["Na", "2a", 0.4888, 0, 0.4836], ["Mg", "2a", 0.1598, 0, 0.8123], ["Mg", "2a", 0.2898, 0, 0.606], ["Mg", "2a", 0.6593, 0, 0.3352], ["Sn", "2a", 0.8001, 0, 0.1388], ["As", "2a", 0.1089, 0, 0.4378], ["As", "2a", 0.3556, 0, 0.0117], ["As", "2a", 0.6199, 0, 0.9517], ["As", "2a", 0.8565, 0, 0.5245]]}}, "notes_on_the_results": {"notes": ["With a gap as narrow as this crystal's, r²SCAN+rVV10 can put the wrong valley lowest, as it does in Ge.", "Through its 6 As, Na1 shares edges with 6 Na, 5 Mg and 1 Sn, and corners with 7 Mg and 5 Sn. Through its 6 As, Na2 shares edges with 6 Na, 4 Mg and 2 Sn, and corners with 11 Mg and 1 Sn. Through its 4 As, Mg1 shares edges with 3 Na, 1 Mg and 2 Sn, and corners with 6 Na and 6 Mg (Mg–As–Mg 111 to 117°). Through its 4 As, Mg2 shares edges with 3 Na and 3 Mg, and corners with 6 Na, 2 Mg (Mg–As–Mg 111°) and 4 Sn. Through its 4 As, Mg3 shares edges with 3 Na, 2 Mg and 1 Sn, and corners with 6 Na and 6 Mg (Mg–As–Mg 111 to 117°). Through its 4 As, Sn shares edges with 3 Na and 3 Mg, and corners with 6 Na, 4 Mg and 2 Sn (Sn–As–Sn 106°).", "The formation energy is relative to bcc Na, hcp Mg, grey Sn and grey As.", "No moments survive from a start with parallel spins.", "The band gap is indirect, from a point near k = (0.02, 0.09, −0.04) to Γ. At their nearest, the two edges' k-points lie 0.14 Å⁻¹ apart. The least direct gap lies at Γ. Here k is in the reciprocal axes of the conventional cell.", "In r²SCAN+rVV10, a gap as narrow as this crystal's is often half the real one, or less."], "on_the_method": {"known_error": "On compounds with a large volume per atom in our tests, it missed measured formation enthalpies by 0.06 eV per atom and volumes by 1.7% on average. Its competing phases and elements may have used any of our builds. Put on one zero, their energies agreed within 0.13 meV per atom in nine of ten, but about one magnetic run in fifty ended in another state."}}, "run_times": {"relaxation_and_ground_state": ["The learned potential PET-MAD, first guess at the structure, which DFT may not use (10 atoms): 14 s on 4 vCPUs (Intel Xeon).", "r²SCAN+rVV10 single point, 5 runs (10 atoms): from 7 s (48 k-points) to 27 s (48 k-points, spin-polarised) on 4 vCPUs, summing to 75 s.", "r²SCAN+rVV10 relaxation (10 atoms, 160 k-points, 7 steps): 10 s on 16 vCPUs (AMD EPYC).", "r²SCAN+rVV10 single point with band energies, 2 runs (10 atoms, 96 k-points): 5 s (bands at 38 k-points) and 16 s (bands at 157 k-points) on 16 vCPUs (AMD EPYC).", "r²SCAN+rVV10 single point with band energies (10 atoms, 96 k-points, bands at 15 k-points): 26 s on 4 vCPUs (Intel Xeon).", "r²SCAN+rVV10+SOC single point with band energies, 2 runs (10 atoms, 48 k-points): 20 s (bands at 12 k-points) and 25 s (with a search for the band edges over many further k-points) on 16 vCPUs (Intel Xeon).", "Together these used 28 vCPU-minutes."]}}